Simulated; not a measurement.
{"formula": "V2FeB2", "space_group": "P4/mbm", "property": "Bader charges", "method": {"name": "r²SCAN, with Bader's analysis of the density", "program": "our DFT code", "known_error": "In our tests on over 100 crystals, our DFT code's and VASP's mean charges of an element differed by 0.01 e in the median, and by about 0.3 e at most, in perchlorates, where our DFT code's match a calculation with all the electrons."}, "notes": ["A Bader charge is not an oxidation state: in a salt it's usually smaller, and in an alloy it also counts how the atoms share the space.", "Our own script averages the atoms' charges, and gives any maximum of the density on a bond between two like atoms of a non-metal or metalloid to those atoms.", "Electrons between the atoms, as in an electride, count as an atom's unless the density has a maximum there.", "The remaining notes are on the crystal's structure and ground state.", "r²SCAN puts the magnetic metals Cr, Fe and Co too low in energy beside many of their compounds, so one that has been made can seem unstable, most of all where that element is among its competing phases.", "r²SCAN can give a metal moments that are too large, or that the real one lacks, and can choose the wrong order."], "structure": {"cell": {"a": 5.56, "c": 3.032}, "sites": [["V", "4g", 0.178, 0.678, 0], ["Fe", "2b", 0, 0, 0.5], ["B", "4h", 0.3879, 0.8879, 0.5]], "relaxed_in": "r²SCAN", "starting_structure": "a calculated one from the Alexandria database"}, "values": {"mean_charges_e": {"V": 1.18, "Fe": -0.09, "B": -1.14}, "mean_basin_volumes_Å3": {"V": 8.6, "Fe": 11.1, "B": 9.3}}, "ground_state": {"method": "r²SCAN", "program": "our DFT code", "energy_above_hull_meV_per_atom": 51, "magnetic_order": "antiferromagnetic"}, "run_times": {"this_property": ["Our DFT code, r²SCAN single point with Bader charges (10 atoms, 980 k-points, spin-polarised): 39 s on 16 vCPUs (Intel Xeon)."]}}